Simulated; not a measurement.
{"formula": "Cu2In2TeS3", "space_group": "C2", "property": "point defect", "of": {"defect": "Mn on Cu's site"}, "method": {"name": "DD-RSH-CAM supercell at one k-point, with the atoms held where r²SCAN left them after a search in PBEsol, and corrected for its size", "program": "VASP 6.6.1, with our DFT code for the band gap and the permittivities, and pydefect 0.10.1 for the correction", "known_error": "Only four levels of V to Ni in semiconductors were checked, which were 0.5 eV from measured ones on average and up to 1.2."}, "notes": ["Those differ slightly, which adds to the error of any difference between the runs, and can by itself fail a check.", "Charges from +4 to 0 were calculated, in a supercell of 48 atoms whose images lie 10.7 Å apart. There, at one mean-value k-point, away from Γ, VASP relaxed 29 defect structures with PBEsol, and then, with r²SCAN, the best at each charge that the defect held. A relaxation stops, often at its first step in the second functional, once it is predicted to gain under 4 meV more in the first or 8 meV in the second, and that gain is counted. One that runs out of steps may have up to 50 meV left. The size correction (after Kumagai and Oba) uses a static permittivity of 11.4 to 12.5 by axis, from our DFT code's perturbation theory with r²SCAN. That functional gives this crystal a direct gap of only 0.34 eV, so the permittivity is a rough one, from a coarse k-mesh that avoids the points of high symmetry.", "Where Mn has a partly filled d or f shell, its levels are less sure, since its structures and spins come from semilocal functionals, and a hybrid too can misplace such a shell.", "Only the nearest neighbours are listed, so longer bonds may be left out.", "The remaining notes are on the crystal's structure and ground state.", "r²SCAN puts Cu's and Ag's filled d levels too high, so such a compound's gap is typically 0.6 to 1.1 eV too narrow, and can close."], "caution": "Some of these results are doubtful; see the notes after them.", "structure": {"cell": {"a": 12.778, "b": 5.715, "c": 5.678, "beta": 116.22}, "sites": [["Cu", "4c", 0.1382, 0, 0.415], ["In", "4c", 0.1297, 0.4597, 0.8648], ["Te", "2a", 0, 0.7695, 0], ["S", "2b", 0, 0.1974, 0.5], ["S", "4c", 0.2498, 0.7282, 0.7255]], "relaxed_in": "r²SCAN", "starting_structure": "a calculated one from the Open Quantum Materials Database"}, "values": {"host_band_gap_eV": 1.33, "stable_charges": [1, 0], "further_charges_may_be_stable": true, "transition_levels": [{"charges": "+1/0", "above_valence_band_eV": null, "below_conduction_band_eV": null}]}, "ground_state": {"method": "r²SCAN", "program": "our DFT code", "energy_above_hull_meV_per_atom": 29, "magnetic_order": "none"}, "notes_on_the_results": {"notes": ["VASP then ran DD-RSH-CAM on three of the defect's structures and on the perfect cell, with the atoms held. Those are the states that were stable in r²SCAN or might become so, with any other spin that lay lowest in PBEsol but that neither of the two could hold, and the hybrid hasn't tested any other charge. The valence-band top is the perfect cell's highest level, moved by r²SCAN's step from its k-point to the true top, and the gap of 1.3 eV is DD-RSH-CAM's by our DFT code. These values leave out spin–orbit coupling, which narrows the ground state's gap by 0.02 eV. DD-RSH-CAM's share of exact exchange falls from 100% at short range to 10% at long range, which is the inverse of the crystal's electronic permittivity, and is half way between at 0.4 Å. In our tests DD-RSH-CAM gives Cu₂O its measured gap, but makes those of CuCl, CuBr and CuI 0.5 to 0.8 eV too wide.", "As the Fermi level rises through the gap, the defect's charge goes from +1 to 0. (+1/0) isn't settled: at a charge of 0, a further electron may well be held like the one before it, but this method can't show by how much. It isn't known whether the defect can turn negative.", "Counting from the valence-band top, the study from r²SCAN's energies, in HSE06's gap of 1.0 eV, has (+1/0) not settled.", "At a charge of +1, with five unpaired electrons and 98% of the atoms' spin on one Mn, it has 3 S at 2.41 Å and 1 Te at 2.73 Å, where Cu had 3 S at 2.32 Å and 1 Te at 2.59 Å.", "In DD-RSH-CAM some of the charge is in a band at a charge of +2 and 0, so those are left out.", "These further numbers aren't settled. A state at a charge of 0 isn't counted, since some of the charge is in a band. If it is counted, then by DD-RSH-CAM's own states, at +2, +1 and 0, (+1/0) lies 0.76 eV inside the conduction band. The energy of so spread an electron depends on the cell. At its one k-point, the perfect crystal's lowest empty level lies 0.96 eV above the conduction-band bottom, and the electron gains up to 0.18 eV by exchange with itself."]}, "run_times": {"this_property": ["Our DFT code, r²SCAN DFPT permittivity and Born charges with their ground state (8 atoms, 200 k-points, 9×9×9 k-mesh for the density and further k-points of its own for the field's response): 3.0 min on 16 vCPUs (AMD EPYC).", "Our DFT code, RPA@r²SCAN dielectric matrix at one q-point with its ground state (8 atoms, 4 k-points, 776 empty bands, 150 eV screening cutoff): 14 s on 16 vCPUs (AMD EPYC).", "Our DFT code, DD-RSH-CAM single point (8 atoms, 75 k-points): 91 s on 16 vCPUs (AMD EPYC).", "Our DFT code, r²SCAN single point (8 atoms, 48 k-points): 7 s on 4 vCPUs (Intel Xeon 6975P-C).", "Our DFT code, HSE06 single point (8 atoms, 75 k-points): 71 s on 16 vCPUs (AMD EPYC).", "Our DFT code, r²SCAN single point with band energies (8 atoms, 5×5×5 k-mesh, bands at 4 k-points): 12 s on 4 vCPUs (AMD EPYC).", "Our DFT code, r²SCAN DFPT permittivity and Born charges with their ground state (8 atoms, 48 k-points): 5.6 min on 4 vCPUs (Intel Xeon 6975P-C).", "Our DFT code, r²SCAN DFPT Γ-point phonons with their ground state (8 atoms, 48 k-points): 58 min on 4 vCPUs (Intel Xeon 6975P-C).", "pydefect, finite-size charge corrections, 29 runs: 1 to 3 s each on 4 vCPUs, summing to 62 s.", "Its runs, timed or not, include those on the perfect crystal, and the semilocal search for the defect's structures."]}}